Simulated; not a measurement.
{"defect": "a vacancy of O", "place": "2.1 Å into the orthorhombic HfO₂ from interface 2, orthorhombic HfO₂(100) over amorphous Al₂O₃", "stack": "orthorhombic HfO₂(100) on amorphous Al₂O₃", "series": ["the O vacancy in a stack of orthorhombic HfO₂(100) on amorphous Al₂O₃, by its depth at interface 2, orthorhombic HfO₂(100) over amorphous Al₂O₃"], "model": "The clean cell has 285 atoms and is 11.3 × 11.3 Å in the plane. It repeats 13 Å of orthorhombic HfO₂ and 11 Å of amorphous Al₂O₃, with no vacuum. The periodic stack has 13 Å of orthorhombic HfO₂(100), at its own lattice, and 11 Å of amorphous Al₂O₃, with two abrupt interfaces and no hydrogen. The crystal's longest axis is normal to the interfaces, so it is polarised along them, and not across them. The glass was melted and quenched between the crystal's faces, with springs to keep the crystal whole, on the learned potential NEP89, and then annealed on the learned potential PET-MAD, while a restraint kept the layers from polarising along the normal. This one was chosen from 8 that r²SCAN relaxed, by their energies, gaps, built-in fields and odd coordinations. r²SCAN aged it by keeping whichever of 280 local disturbances lowered it, and relaxed its atoms and its period. It is one model of many possible local structures.", "method": "Plane-wave PAW DFT in our DFT code, with waves that fade out about a cutoff of 510 eV and end at 561, the one k-point (¼, ¼, ¼) and 0.01 eV of Gaussian smearing. The meta-GGA r²SCAN and the screened hybrid HSE06 each relaxed all the atoms, at a fixed lattice. The learned potential PET-MAD, which knows no charge, relaxed 34 starts near this site and proposed 4 forms. Rough neutral single points, and then the relaxed states' orbitals, suggested which charges could be stable with the Fermi level between about 0.0 and 6.2 eV on HSE06's scale below. No charge past ±4 was tried, nor past ±2 in a cell that differs from the clean one only by an O atom or an added H. r²SCAN relaxed the likeliest forms, and some that were built by rule, with the charge +2, +1, 0, −1 or −2. In each charge that it held, it also relaxed any new form among the lowest two that another learned potential found from those forms and 32 or more distortions. That search had two rounds, whose starts and forms are counted together, repeats included. The second had more and other distortions, and handed up to twice as many forms to r²SCAN. HSE06 relaxed the lowest of them and further starts, with the charge +2, +1, 0, −1 or −2. Each charge's lowest state was then solved again, in every functional, with a free spin and a search for lower electronic states. A charge counts only if it stays at the defect. Its periodic images are removed by this study's own solution of Komsa and Pasquarello's model, with a Gaussian charge and a fitted dipole between layers of calculated permittivity, lined up at the far atoms. As a check, HSE06 relaxed each state again in a cell of twice the area, without that search. A layer's band edges are calculated apart, in the same functional on a k-mesh, and lined up by the potential at its inner atoms. They are the bulk material's, and lack a thin layer's confinement, though a monolayer's are those of the lone sheet. A crystal's have r²SCAN's shift from spin–orbit coupling, which nothing else has, and a glass's lie in the tails of its bands. No energy has vibrations or temperature.", "known_errors": "Against 10 measured levels of dangling bonds at Si and SiC under SiO₂, HSE06 was 0.58 eV off on average (28% of the gap). That failed our check, as it did no better between like cases than predicting no change. On Si its +1/0 levels were on average 0.31 eV too low (28%), and its 0/−1 levels 0.13 eV too high (12%). On SiC those of a C adatom over a second-layer C, which may not be the measured centre, were 2.01 eV too high (62%). Against 46 measured levels of main-group defects in bulk crystals, placed in the middle of such stacks' channels, HSE06 gave a value for 43, and was 0.13 eV off on average (7% of the gap). That missed our marks, but beat predicting no change between like cases. Against 24 measured levels of transition metals placed likewise, HSE06 was 0.18 eV off on average (13% of the gap). That passed our check. Against 9 measured levels in insulators, which are less surely assigned, HSE06 gave a value for 7, and was 0.54 eV off on average (8% of the insulator's calculated gap), mostly too low. That missed our marks, but beat predicting no change between like cases. Against 36 measured valence offsets at insulators, HSE06 was 0.73 eV off on average (36% of their size), mostly too low. That missed our marks, but beat predicting no change between like cases. HSE06's isotropic hyperfine couplings were a median of 22% from 9 measured ones. That missed our marks, but beat predicting no change between like cases. This stack's HSE06 barrier for electrons from orthorhombic HfO₂ into amorphous Al₂O₃, as a mean over its interfaces, is 0.45 eV (164%) under the difference of their measured barriers on Si, and has the opposite sign, so which side's band edge is the higher is probably wrong here. A 4×4 k-mesh moved r²SCAN's formation energies of seven defects by up to 0.03 eV (about 1%) in a stack on Si that is 12 Å wide, and a Si vacancy's by 0.18 eV (about 5%) in one of 11 Å. The search for forms had one round unless the method says two, and it can miss a lower one, above all in a glass. After one round, a harder search put some charge over 0.1 eV lower in r²SCAN in 18 of 70 random defects, by 0.55 eV on average (19% of those formation energies) and up to 1.3. After two, a third round did so in 8 of 50 others, by 0.47 eV on average (23% of those formation energies) and up to 1.0. A state with fewer than two unpaired electrons had our DFT code's light search for lower electronic states, and its standard one lowered none of 180 such states. In 139 defects, VASP's r²SCAN levels on the same structures differed by 0.02 eV on average (0.8% of the first layer's HSE06 gap).", "notes": ["In HSE06 the valence band of amorphous Al₂O₃ reaches into the gap of orthorhombic HfO₂, to 0.52 eV, so a level or a Fermi level under that lies in that band.", "In HSE06 the conduction band of amorphous Al₂O₃ reaches into the gap of orthorhombic HfO₂, to 5.96 eV, so a level or a Fermi level over that lies in that band."], "conventions": "Edges, levels and orbitals count from each functional's own valence edge of orthorhombic HfO₂, where that layer comes nearest to the defect. A formation energy has the Fermi level there, and exchanges atoms with O₂ molecules. Atoms keep their numbers in the clean stack. The near atoms' places count from the defect's centre, with z across the layers. Each is at its periodic image nearest that, so a bond may cross the cell's edge. An IAO charge is an atom's charge in our DFT code's intrinsic atomic orbitals. A distortion includes any shift of whole layers against each other, which so small a cell can exaggerate.", "the_site_in_the_clean_stack_in_HSE06": {"atoms": [{"atom": "O121", "bonds_angstrom": ["Hf 1.954", "Hf 2.139", "Hf 2.140"], "bond_angles_degrees": [107.5, 121.8, 130.3], "iao_charge": -0.74}], "distances_between_its_neighbours_angstrom": [3.45, 3.58, 3.72]}, "band_edges_eV": {"HSE06": {"orthorhombic HfO₂": {"valence": 0.0, "conduction": 6.03}, "amorphous Al₂O₃": {"valence": 0.52, "conduction": 5.96}}, "HISS": {"orthorhombic HfO₂": {"valence": 0.0, "conduction": 6.91}, "amorphous Al₂O₃": {"valence": 0.52, "conduction": 7.03}}, "TASK": {"orthorhombic HfO₂": {"valence": 0.0, "conduction": 5.81}, "amorphous Al₂O₃": {"valence": 0.61, "conduction": 6.73}}, "r²SCAN": {"orthorhombic HfO₂": {"valence": 0.0, "conduction": 4.89}, "amorphous Al₂O₃": {"valence": 0.57, "conduction": 4.94}}, "G₀W₀ from HSE06, in the bulk crystal, on HSE06's scale, with no like correction to the defect's levels": {"known_error": "G₀W₀'s edges aren't shown to be better than the hybrids'. It has no vertex terms or vibrations, its gap of Si is 1.41 eV, or 26% over the 1.12 measured at room temperature, and a start from r²SCAN made seven crystals' gaps 6 to 15% narrower.", "orthorhombic HfO₂": {"valence": -0.82, "conduction": 6.08}}}, "lowest held charges as the Fermi level rises through the gap of orthorhombic HfO₂": {"HSE06": ["+2", "+1", "0", "−2"], "HISS": ["+2", "+1", "0", "−2"], "TASK": ["+2", "+1", "0", "−2"], "r²SCAN": ["+2", "+1", "0", "−2"]}, "charge_transition_levels": [{"charges": "+2/+1", "eV": {"HSE06": 3.64, "HISS": 4.28, "TASK": 3.11, "r²SCAN": 2.81}, "against orthorhombic HfO₂": {"in the gap": ["HSE06", "HISS", "TASK", "r²SCAN"]}, "in_HSE06": {"both_charges_can_be_the_lowest": true, "mass_weighted_distortion_angstrom_root_u": 7.4, "note": "The two charges differ in their bonds, so the distortion and any relaxation energy include that rebonding, which may have a barrier.", "from the edges of orthorhombic HfO₂, eV": {"over_valence": 3.64, "under_conduction": 2.39}, "from the edges of amorphous Al₂O₃, eV": {"over_valence": 3.12, "under_conduction": 2.32}, "at the fixed atoms of charge +2": {"vertical_level_eV": 5.08, "relaxation_energy_eV": 1.44}, "at the fixed atoms of charge +1": {"vertical_level_eV": 2.06, "relaxation_energy_eV": 1.58}, "eV in a cell of twice the area": 3.54}}, {"charges": "+1/0", "eV": {"HSE06": 3.95, "HISS": 4.6, "TASK": 3.62, "r²SCAN": 3.21}, "against orthorhombic HfO₂": {"in the gap": ["HSE06", "HISS", "TASK", "r²SCAN"]}, "in_HSE06": {"both_charges_can_be_the_lowest": true, "mass_weighted_distortion_angstrom_root_u": 3.5, "from the edges of orthorhombic HfO₂, eV": {"over_valence": 3.95, "under_conduction": 2.08}, "from the edges of amorphous Al₂O₃, eV": {"over_valence": 3.43, "under_conduction": 2.01}, "at the fixed atoms of charge +1": {"vertical_level_eV": 5.0, "relaxation_energy_eV": 1.05}, "at the fixed atoms of charge 0": {"vertical_level_eV": 2.88, "relaxation_energy_eV": 1.07}, "eV in a cell of twice the area": 3.93}}, {"charges": "0/−1", "eV": {"HSE06": 5.38, "HISS": 6.17, "TASK": 5.01, "r²SCAN": 4.52}, "against orthorhombic HfO₂": {"in the gap": ["HSE06", "HISS", "TASK", "r²SCAN"]}, "in_HSE06": {"both_charges_can_be_the_lowest": false, "mass_weighted_distortion_angstrom_root_u": 3.2, "from the edges of orthorhombic HfO₂, eV": {"over_valence": 5.38, "under_conduction": 0.65}, "from the edges of amorphous Al₂O₃, eV": {"over_valence": 4.86, "under_conduction": 0.57}, "at the fixed atoms of charge 0": {"vertical_level_eV": 6.09}, "at the fixed atoms of charge −1": {"vertical_level_eV": 4.41, "relaxation_energy_eV": 0.97}, "eV in a cell of twice the area": 5.38}}, {"charges": "0/−2", "eV": {"HSE06": 5.26, "HISS": 6.03, "TASK": 4.91, "r²SCAN": 4.43}, "against orthorhombic HfO₂": {"in the gap": ["HSE06", "HISS", "TASK", "r²SCAN"]}, "in_HSE06": {"both_charges_can_be_the_lowest": true, "mass_weighted_distortion_angstrom_root_u": 7.7, "note": "The two charges differ in their bonds, so the distortion and any relaxation energy include that rebonding, which may have a barrier.", "from the edges of orthorhombic HfO₂, eV": {"over_valence": 5.26, "under_conduction": 0.78}, "from the edges of amorphous Al₂O₃, eV": {"over_valence": 4.74, "under_conduction": 0.7}, "eV in a cell of twice the area": 5.24}}, {"charges": "−1/−2", "eV": {"HSE06": 5.13, "HISS": 5.88, "TASK": 4.81, "r²SCAN": 4.34}, "against orthorhombic HfO₂": {"in the gap": ["HSE06", "HISS", "TASK", "r²SCAN"]}, "in_HSE06": {"both_charges_can_be_the_lowest": false, "mass_weighted_distortion_angstrom_root_u": 6.4, "note": "The two charges differ in their bonds, so the distortion and any relaxation energy include that rebonding, which may have a barrier.", "from the edges of orthorhombic HfO₂, eV": {"over_valence": 5.13, "under_conduction": 0.9}, "from the edges of amorphous Al₂O₃, eV": {"over_valence": 4.61, "under_conduction": 0.83}, "at the fixed atoms of charge −1": {"vertical_level_eV": 6.11, "relaxation_energy_eV": 0.98}, "at the fixed atoms of charge −2": {"vertical_level_eV": 4.21, "relaxation_energy_eV": 0.92}, "eV in a cell of twice the area": 5.1}}], "U = E(q+1) + E(q−1) − 2E(q), in eV, by q": {"+1": {"HSE06": 0.31, "HISS": 0.32, "TASK": 0.51, "r²SCAN": 0.4}, "0": {"HSE06": 1.43, "HISS": 1.56, "TASK": 1.39, "r²SCAN": 1.31}, "−1": {"HSE06": -0.25, "HISS": -0.29, "TASK": -0.2, "r²SCAN": -0.18}}, "charge_states": [{"charge": "+2", "formation_energy_eV": {"HSE06": -1.29, "HISS": -2.17, "r²SCAN": 0.56}, "in_HSE06": {"net_spin_moment_mu_B": 0, "atoms": [{"atom": "Hf5", "bonds_angstrom": {"O136": 1.96, "O116": 1.992, "O213": 2.127, "O276": 2.224, "O135": 2.229, "O98": 2.282, "O101": 2.739}, "iao_charge": 1.64, "iao_charge_in_the_clean_stack": 1.61}, {"atom": "Hf14", "bonds_angstrom": {"O89": 1.991, "O73": 2.003, "O103": 2.039, "O98": 2.081, "O67": 2.197, "O111": 2.305, "O52": 2.748}, "iao_charge": 1.53, "iao_charge_in_the_clean_stack": 1.55}, {"atom": "Hf9", "bonds_angstrom": {"O142": 2.036, "O117": 2.064, "O144": 2.073, "O273": 2.08, "O93": 2.121, "O103": 2.148}, "iao_charge": 1.56, "iao_charge_in_the_clean_stack": 1.57}, {"atom": "Al168", "bonds_angstrom": {"O279": 1.756, "O150": 1.765, "O208": 1.771, "O285": 1.788}, "bond_angles_degrees": [86.8, 105.6, 110.2, 110.4, 120.1, 124.1], "iao_charge": 1.33, "iao_charge_in_the_clean_stack": 1.3}, {"atom": "O276", "bonds_angstrom": {"Al164": 1.846, "Al166": 1.913, "Al156": 1.973, "Hf5": 2.224}, "bond_angles_degrees": [92.4, 95.8, 97.6, 100.0, 112.8, 147.3], "iao_charge": -0.84, "iao_charge_in_the_clean_stack": -0.88}], "distances_across_the_defect_angstrom": {"Hf14–Hf9": 3.79, "Hf5–Hf14": 3.93, "Hf5–Hf9": 4.17}, "new_bonds_angstrom": {"Hf5–O276": 2.22, "Hf14–O52": 2.75}, "broken_bonds_angstrom": {"Al168–O276": 2.82}, "largest_move_of_a_host_atom_angstrom": {"within 5 Å": 0.64, "beyond": 0.27}, "localised_orbitals": [{"eV": 4.83, "spin": "both", "filling": 0.0, "share_on_the_near_atoms": 0.83, "largest_shares": {"Hf5": 0.32, "Hf9": 0.11, "O98": 0.08, "O213": 0.08}}], "included_correction_for_periodic_images_eV": 0.16, "near_atoms_angstrom": {"O103": [1.95, -0.41, 0.67], "O98": [-1.13, -1.64, 0.72], "Hf5": [-1.99, -0.42, -1.01], "Hf9": [1.82, 1.26, -0.68], "Hf14": [0.54, -1.22, 1.9], "O213": [-0.63, 0.34, -2.46], "O89": [-0.5, 0.36, 2.53], "O93": [1.11, 2.33, 1.01], "O101": [-2.19, 1.65, 0.77], "O144": [2.07, -0.38, -1.93], "O273": [0.3, 2.42, -1.49], "O111": [1.22, -2.9, 0.48], "Hf20": [-0.71, 2.36, 2.04], "O136": [-1.78, -2.28, -1.6], "Hf3": [2.55, -2.2, -1.03], "O116": [-3.51, -0.61, 0.26], "O135": [-2.78, 1.56, -1.65], "O117": [3.58, 1.6, 0.33], "O67": [2.02, -0.5, 3.35], "Al164": [-1.31, -0.36, -3.96], "O276": [-2.89, -0.57, -3.03], "O142": [2.99, 2.23, -2.02], "O73": [0.91, -2.8, 3.07], "O52": [-1.55, -1.95, 3.53], "Al156": [-2.83, -2.53, -3.2], "Al166": [-3.97, 1.01, -3.03], "O208": [-3.51, -2.39, -4.95], "O279": [-4.95, 0.05, -4.34], "Al168": [-4.07, -0.83, -5.58], "O150": [-3.01, 0.35, -6.35], "O285": [-4.95, -1.77, -6.82]}}, "change of HSE06's formation energy in a cell of twice the area, eV": 0.12}, {"charge": "+1", "formation_energy_eV": {"HSE06": 2.35, "HISS": 2.11, "r²SCAN": 3.37}, "in_HSE06": {"net_spin_moment_mu_B": 1, "atoms": [{"atom": "Hf5", "bonds_angstrom": {"O136": 1.979, "O116": 2.042, "O213": 2.144, "O135": 2.211, "O98": 2.384, "O101": 2.456}, "iao_charge": 1.42, "iao_charge_in_the_clean_stack": 1.61}, {"atom": "Hf14", "bonds_angstrom": {"O89": 2.005, "O73": 2.023, "O103": 2.05, "O98": 2.081, "O67": 2.208, "O111": 2.273}, "iao_charge": 1.46, "iao_charge_in_the_clean_stack": 1.55}, {"atom": "Hf9", "bonds_angstrom": {"O142": 2.064, "O144": 2.073, "O273": 2.09, "O117": 2.116, "O93": 2.118, "O103": 2.17}, "iao_charge": 1.47, "iao_charge_in_the_clean_stack": 1.57}], "distances_across_the_defect_angstrom": {"Hf5–Hf14": 3.57, "Hf14–Hf9": 3.61, "Hf5–Hf9": 3.77}, "largest_move_of_a_host_atom_angstrom": {"within 5 Å": 0.35, "beyond": 0.12}, "hirshfeld_spins": {"Hf5": 0.4, "Hf9": 0.18, "Hf14": 0.13}, "hyperfine_couplings_MHz": [{"atom": "Hf5", "isotope": "Hf-177", "isotropic": 347.5, "principal_values": [334.4, 337.6, 370.4]}, {"atom": "Hf9", "isotope": "Hf-177", "isotropic": 46.1, "principal_values": [38.3, 39.6, 60.4]}, {"atom": "O98", "isotope": "O-17", "isotropic": -18.3, "principal_values": [-27.8, -13.7, -13.5]}, {"atom": "O103", "isotope": "O-17", "isotropic": -12.7, "principal_values": [-21.3, -8.5, -8.4]}], "localised_orbitals": [{"eV": 2.53, "spin": "up", "filling": 1.0, "share_on_the_near_atoms": 0.92, "largest_shares": {"Hf5": 0.35, "Hf9": 0.13, "Hf14": 0.08, "O103": 0.07}}, {"eV": 4.74, "spin": "down", "filling": 0.0, "share_on_the_near_atoms": 0.88, "largest_shares": {"Hf5": 0.3, "Hf9": 0.14, "Hf14": 0.1, "O103": 0.06}}, {"eV": 5.82, "spin": "up", "filling": 0.0, "share_on_the_near_atoms": 0.6, "largest_shares": {"Hf5": 0.19, "Hf10": 0.09, "Hf14": 0.07, "O98": 0.04}}], "included_correction_for_periodic_images_eV": 0.05, "near_atoms_angstrom": {"Hf5": [-1.73, -0.25, -0.75], "Hf9": [1.75, 1.2, -0.64], "Hf14": [0.58, -1.19, 1.8], "O103": [2.14, -0.49, 0.67], "O98": [-1.17, -1.87, 0.91], "O89": [-0.54, 0.31, 2.53], "O213": [-0.73, 0.32, -2.55], "O93": [1.12, 2.31, 1.04], "O273": [0.26, 2.38, -1.5], "O101": [-2.2, 1.62, 0.76], "O144": [2.04, -0.4, -1.94], "O136": [-1.72, -2.06, -1.55], "O111": [1.21, -2.9, 0.45], "Hf20": [-0.71, 2.34, 2.04], "O116": [-3.44, -0.63, 0.31], "Hf3": [2.57, -2.2, -1.02], "O135": [-2.76, 1.47, -1.66], "O67": [2.01, -0.48, 3.33], "O117": [3.57, 1.61, 0.36], "O142": [2.95, 2.21, -1.98], "O73": [0.87, -2.76, 3.04]}}, "change of HSE06's formation energy in a cell of twice the area, eV": 0.01}, {"charge": "0", "formation_energy_eV": {"HSE06": 6.29, "HISS": 6.71, "r²SCAN": 6.58}, "in_HSE06": {"net_spin_moment_mu_B": 0, "atoms": [{"atom": "Hf5", "bonds_angstrom": {"O136": 1.984, "O116": 2.088, "O213": 2.137, "O135": 2.239, "O101": 2.507, "O98": 2.567}, "iao_charge": 1.28, "iao_charge_in_the_clean_stack": 1.61}, {"atom": "Hf14", "bonds_angstrom": {"O89": 2.01, "O103": 2.072, "O98": 2.079, "O73": 2.107, "O67": 2.267, "O111": 2.287}, "iao_charge": 1.35, "iao_charge_in_the_clean_stack": 1.55}, {"atom": "Hf9", "bonds_angstrom": {"O144": 2.084, "O273": 2.108, "O93": 2.122, "O142": 2.132, "O103": 2.173, "O117": 2.174}, "iao_charge": 1.39, "iao_charge_in_the_clean_stack": 1.57}], "distances_across_the_defect_angstrom": {"Hf5–Hf14": 3.41, "Hf14–Hf9": 3.42, "Hf5–Hf9": 3.6}, "largest_move_of_a_host_atom_angstrom": {"within 5 Å": 0.15, "beyond": 0.08}, "localised_orbitals": [{"eV": 3.25, "spin": "both", "filling": 1.0, "share_on_the_near_atoms": 0.9, "largest_shares": {"Hf5": 0.31, "Hf9": 0.16, "Hf14": 0.15, "O103": 0.05}}, {"eV": 5.92, "spin": "both", "filling": 0.0, "share_on_the_near_atoms": 0.63, "largest_shares": {"Hf5": 0.14, "Hf14": 0.12, "Hf10": 0.07, "Hf20": 0.04}}], "included_correction_for_periodic_images_eV": 0.0, "near_atoms_angstrom": {"Hf5": [-1.65, -0.23, -0.74], "Hf9": [1.67, 1.14, -0.6], "Hf14": [0.55, -1.13, 1.7], "O103": [2.24, -0.54, 0.65], "O98": [-1.17, -2.06, 1.0], "O89": [-0.59, 0.28, 2.56], "O213": [-0.72, 0.33, -2.58], "O93": [1.12, 2.33, 1.06], "O273": [0.24, 2.4, -1.51], "O144": [2.06, -0.4, -1.95], "O101": [-2.25, 1.67, 0.78], "O136": [-1.69, -2.05, -1.53], "Hf20": [-0.72, 2.3, 2.01], "O111": [1.24, -2.92, 0.44], "O116": [-3.38, -0.64, 0.36], "Hf3": [2.58, -2.19, -1.02], "O135": [-2.75, 1.49, -1.66], "O67": [2.0, -0.45, 3.3], "O117": [3.54, 1.62, 0.39], "O142": [2.93, 2.19, -1.96], "O73": [0.86, -2.73, 3.03]}}, "change of HSE06's formation energy in a cell of twice the area, eV": 0.0}, {"charge": "−1", "formation_energy_eV": {"HSE06": 11.68, "HISS": 12.88, "r²SCAN": 11.1}, "in_HSE06": {"net_spin_moment_mu_B": 1, "atoms": [{"atom": "Hf5", "bonds_angstrom": {"O136": 2.011, "O116": 2.109, "O213": 2.143, "O135": 2.31, "O98": 2.55, "O101": 2.584}, "iao_charge": 1.21, "iao_charge_in_the_clean_stack": 1.61}, {"atom": "Hf14", "bonds_angstrom": {"O89": 2.052, "O98": 2.065, "O103": 2.079, "O73": 2.176, "O111": 2.287, "O67": 2.349}, "iao_charge": 1.22, "iao_charge_in_the_clean_stack": 1.55}, {"atom": "Hf9", "bonds_angstrom": {"O144": 2.089, "O273": 2.107, "O93": 2.128, "O142": 2.151, "O103": 2.179, "O117": 2.182}, "iao_charge": 1.38, "iao_charge_in_the_clean_stack": 1.57}], "distances_across_the_defect_angstrom": {"Hf5–Hf14": 3.26, "Hf14–Hf9": 3.35, "Hf5–Hf9": 3.55}, "largest_move_of_a_host_atom_angstrom": {"within 5 Å": 0.21, "beyond": 0.07}, "hirshfeld_spins": {"Hf5": 0.2, "Hf14": 0.2, "Hf10": 0.14, "Hf20": 0.06}, "hyperfine_couplings_MHz": [{"atom": "Hf5", "isotope": "Hf-177", "isotropic": -30.7, "principal_values": [-40.4, -31.6, -20.1]}, {"atom": "Hf14", "isotope": "Hf-177", "isotropic": -19.8, "principal_values": [-26.1, -20.2, -13.1]}, {"atom": "Hf10", "isotope": "Hf-177", "isotropic": -18.0, "principal_values": [-23.3, -20.7, -10.1]}, {"atom": "O111", "isotope": "O-17", "isotropic": -6.0, "principal_values": [-14.6, -1.7, -1.6]}], "localised_orbitals": [{"eV": 3.06, "spin": "up", "filling": 1.0, "share_on_the_near_atoms": 0.89, "largest_shares": {"Hf5": 0.28, "Hf14": 0.18, "Hf9": 0.15, "O103": 0.04}}, {"eV": 3.34, "spin": "down", "filling": 1.0, "share_on_the_near_atoms": 0.9, "largest_shares": {"Hf5": 0.3, "Hf14": 0.18, "Hf9": 0.17}}, {"eV": 4.77, "spin": "up", "filling": 1.0, "share_on_the_near_atoms": 0.85, "largest_shares": {"Hf5": 0.18, "Hf14": 0.15, "Hf10": 0.1, "O111": 0.05}}, {"eV": 5.9, "spin": "down", "filling": 0.0, "share_on_the_near_atoms": 0.76, "largest_shares": {"Hf14": 0.14, "Hf5": 0.14, "Hf10": 0.09, "Hf20": 0.05}}], "included_correction_for_periodic_images_eV": 0.05, "near_atoms_angstrom": {"Hf5": [-1.6, -0.28, -0.71], "Hf14": [0.53, -1.14, 1.59], "Hf9": [1.65, 1.15, -0.59], "O103": [2.28, -0.55, 0.62], "O98": [-1.2, -2.11, 1.02], "O89": [-0.62, 0.23, 2.59], "O213": [-0.71, 0.33, -2.57], "O93": [1.14, 2.39, 1.05], "O144": [2.05, -0.37, -1.97], "O273": [0.26, 2.42, -1.54], "O101": [-2.3, 1.7, 0.79], "Hf20": [-0.72, 2.22, 1.98], "O136": [-1.74, -2.09, -1.56], "O111": [1.3, -2.98, 0.48], "O116": [-3.37, -0.64, 0.37], "Hf3": [2.55, -2.15, -1.01], "O135": [-2.74, 1.49, -1.66], "O67": [2.01, -0.44, 3.28], "O117": [3.53, 1.63, 0.4], "O142": [2.93, 2.2, -1.96], "O73": [0.84, -2.72, 3.05]}}, "change of HSE06's formation energy in a cell of twice the area, eV": 0.0, "higher_forms_without_the_electronic_search": {"HSE06": [{"eV_higher": 0.03, "net_spin_moment_mu_B": 1, "new_bonds_angstrom": {"Hf4–O93": 2.45}}], "r²SCAN": [{"eV_higher": 0.05, "net_spin_moment_mu_B": 1, "new_bonds_angstrom": {"Hf4–O93": 2.5}}]}}, {"charge": "−2", "formation_energy_eV": {"HSE06": 16.81, "HISS": 18.76, "r²SCAN": 15.43}, "in_HSE06": {"net_spin_moment_mu_B": 0, "atoms": [{"atom": "Hf5", "bonds_angstrom": {"O136": 1.977, "O116": 2.092, "O213": 2.154, "O135": 2.29, "O98": 2.417, "O101": 2.578}, "iao_charge": 1.31, "iao_charge_in_the_clean_stack": 1.61}, {"atom": "Hf14", "bonds_angstrom": {"O89": 2.031, "O98": 2.116, "O103": 2.138, "O73": 2.239, "O67": 2.305, "O111": 2.341}, "iao_charge": 1.06, "iao_charge_in_the_clean_stack": 1.55}, {"atom": "Hf9", "bonds_angstrom": {"O144": 2.134, "O273": 2.137, "O117": 2.192, "O103": 2.22, "O93": 2.253, "O142": 2.285}, "iao_charge": 1.16, "iao_charge_in_the_clean_stack": 1.57}], "distances_across_the_defect_angstrom": {"Hf14–Hf9": 3.1, "Hf5–Hf14": 3.28, "Hf5–Hf9": 3.5}, "new_bonds_angstrom": {"Hf4–O93": 2.27}, "largest_move_of_a_host_atom_angstrom": {"within 5 Å": 0.59, "beyond": 0.18}, "localised_orbitals": [{"eV": 2.95, "spin": "both", "filling": 1.0, "share_on_the_near_atoms": 0.9, "largest_shares": {"Hf5": 0.22, "Hf9": 0.2, "Hf14": 0.18, "Hf20": 0.09}}, {"eV": 4.5, "spin": "both", "filling": 1.0, "share_on_the_near_atoms": 0.82, "largest_shares": {"Hf14": 0.2, "Hf9": 0.17, "Hf20": 0.11, "Hf5": 0.08}}, {"eV": 6.14, "spin": "both", "filling": 0.0, "share_on_the_near_atoms": 0.67, "largest_shares": {"Hf5": 0.12, "Hf14": 0.1, "Hf20": 0.1, "Hf9": 0.09}}], "included_correction_for_periodic_images_eV": 0.2, "near_atoms_angstrom": {"Hf5": [-1.63, -0.31, -0.73], "Hf9": [1.57, 1.08, -0.48], "Hf14": [0.59, -1.02, 1.59], "O98": [-1.18, -1.99, 0.95], "O103": [2.43, -0.69, 0.55], "O213": [-0.74, 0.29, -2.6], "O89": [-0.73, 0.14, 2.61], "O273": [0.18, 2.33, -1.52], "O144": [2.05, -0.36, -1.97], "Hf20": [-0.58, 2.07, 1.92], "O101": [-2.25, 1.69, 0.77], "O136": [-1.69, -2.1, -1.57], "O93": [1.05, 2.86, 0.81], "O111": [1.25, -2.96, 0.45], "O116": [-3.39, -0.62, 0.35], "Hf3": [2.55, -2.14, -1.02], "O135": [-2.76, 1.45, -1.67], "O117": [3.45, 1.67, 0.47], "O67": [2.02, -0.43, 3.29], "O142": [2.93, 2.22, -1.91], "O73": [0.85, -2.69, 3.06]}}, "change of HSE06's formation energy in a cell of twice the area, eV": -0.04}], "to_add_to_HSE06's_formation_energies_eV": {"with O from orthorhombic HfO₂ that is in equilibrium with the element Hf": -5.42}, "agreement_of_the_functionals": {"formation_energies_of_one_sign": "4 of 5"}, "run_times": ["r²SCAN relaxation in our DFT code, 12 runs (284 to 285 atoms): 126 to 1,013 s each on 16 vCPUs (AMD EPYC, Intel Xeon, Intel Xeon 6975P-C, Intel Xeon Platinum 8375C).", "search of the defect's forms with the learned potential PET-MAD, 2 runs (284 atoms): 221 to 242 s each on 16 vCPUs (Intel Xeon).", "r²SCAN single point with a search for lower states in our DFT code, 6 runs (284 to 285 atoms): 285 to 1,003 s each on 16 vCPUs (AMD EPYC, Intel Xeon).", "r²SCAN rough single points on the proposed forms in our DFT code, 2 runs (284 atoms): 124 to 154 s each on 16 vCPUs (Intel Xeon, Intel Xeon 6975P-C).", "relaxations with a learned potential, and not DFT, 10 runs (284 atoms): 5 to 14 s each on one shared H100.", "HSE06 relaxation in our DFT code (285 atoms): 463 s on 32 vCPUs (AMD EPYC).", "HSE06 single point with a search for lower states in our DFT code (285 atoms): 61 s on one H200.", "HSE06 relaxation in our DFT code, 12 runs (284 to 570 atoms): 20 to 138 s each on one H100.", "HSE06 single point with a search for lower states in our DFT code, 13 runs (284 atoms): 53 to 368 s each on one H100.", "HISS single point with a search for lower states in our DFT code, 5 runs (284 atoms): 74 to 87 s each on one H100.", "HISS single point with a search for lower states in our DFT code (285 atoms): 80 s on one H200.", "TASK single point with a search for lower states in our DFT code, 5 runs (284 atoms): 19 to 30 s each on one H100.", "TASK single point with a search for lower states in our DFT code (285 atoms): 379 s on 16 vCPUs (AMD EPYC).", "r²SCAN relaxation in our DFT code (285 atoms): 14 s on one H100."]}